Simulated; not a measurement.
{"formula": "La2Pt8Sb", "space_group": "Amm2", "property": "relaxed structure and formation energy", "method": {"name": "r²SCAN", "program": "our DFT code", "known_error": "On alloys and other crystals with few anions or none in our tests, it missed measured formation enthalpies by 0.05 eV per atom and volumes by 1.5% on average. Its competing phases and elements may have used any of our builds. Put on one zero, their energies agreed within 0.13 meV per atom in nine of ten, but about one magnetic run in fifty ended in another state."}, "notes": ["A learned potential took the relaxation's first steps, and DFT finished it. No distortion of lower symmetry was looked for, except any that an order of spins or orbitals brings, so the crystal may be unstable against one.", "The values with spin–orbit coupling rest on a further run, with no atom moved. All the others leave it out. In our tests on six compounds, our DFT code and VASP differed by 0.01 eV per atom on average in the coupling's effect on the formation energy.", "The hull is built from a list of measured and predicted phases of these elements, in the same method. Most of those were relaxed by a learned potential and then loosely by DFT, which in a few left the potential's cell as it was.", "In our tests the cohesive energies of 22 transition metals missed by 0.4 eV per atom on average, and a compound carries its elements' errors in proportion.", "The states at the Fermi level are averaged over about 0.1 eV.", "A label such as Pt1 counts that element's sites, in the structure's order.", "The formation energy is relative to double hcp La, fcc Pt and rhombohedral Sb.", "Our list of phases has no other structure of this formula, so none was compared."], "values": {"formation_energy_eV_per_atom": -0.883, "energy_above_hull_meV_per_atom": 6, "cohesive_energy_eV_per_atom": 5.96, "band_gap_eV": 0.0, "states_at_fermi_level_per_eV_per_atom": 0.48, "unenhanced_sommerfeld_coefficient_mJ_per_K2_per_mol_of_atoms": 1.13, "density_g_per_cm3": 14.87, "volume_Å3_per_atom": 19.9, "magnetic_order": "none", "formation_energy_with_spin_orbit_eV_per_atom": -0.848, "band_gap_with_spin_orbit_eV": 0.0, "states_at_fermi_level_with_spin_orbit_per_eV_per_atom": 0.49, "dimensions_of_bonding": 3, "is_polar": true, "nearest_neighbours_Å": {"Pt–Sb": 2.45, "Pt–Pt": 2.67, "La–Pt": 3.02}, "neighbours": {"La": "15 Pt at 3.02 to 3.88 Å and 2 Sb at 3.57 Å", "Pt1": "2 Sb at 2.62 Å, 6 Pt (2 at 2.74 and 4 at 3.04 Å) and 4 La (2 at 3.42 and 2 at 3.88 Å) [2 more Pt at 3.69 Å]", "Pt2": "1 Sb at 2.45 Å, 4 Pt (2 at 2.74 and 2 at 2.77 Å) and 4 La at 3.28 Å [1 more Sb at 3.15 Å]", "Pt3": "8 Pt (6 at 2.67 to 2.73 and 2 at 3.25 Å) and 3 La (1 at 3.02, 1 at 3.04 and 1 at 3.19 Å)", "Pt4": "1 Sb at 2.54 Å, 7 Pt at 2.67 to 3.04 Å and 4 La (2 at 3.38 and 2 at 3.71 Å)", "Pt5": "8 Pt at 2.69 to 2.80 Å and 4 La (2 at 3.35 and 2 at 3.41 Å) [distorted icosahedron]", "Sb": "5 Pt (1 at 2.45, 2 at 2.54 and 2 at 2.62 Å) and 4 La at 3.57 Å [1 more Pt at 3.15 Å]"}, "lowest_mixture_of_other_formulas": [{"formula": "LaPt5", "space_group": "P6/mmm", "share_of_atoms": 0.788, "formation_energy_eV_per_atom": -0.83, "structure_is_from": "the Materials Project"}, {"formula": "LaPtSb", "space_group": "P6_3mc", "share_of_atoms": 0.151, "formation_energy_eV_per_atom": -1.339, "structure_is_by_analogy": true}, {"formula": "PtSb2", "space_group": "Pa-3", "share_of_atoms": 0.061, "formation_energy_eV_per_atom": -0.53, "structure_is_from": "the Materials Project"}], "energy_above_that_mixture_meV_per_atom": 6}, "structure": {"cell": {"a": 4.325, "b": 18.066, "c": 5.603}, "sites": [["La", "4d", 0, 0.1289, 0], ["Pt", "2a", 0, 0, 0.447], ["Pt", "2b", 0.5, 0, 0.1474], ["Pt", "4d", 0, 0.2042, 0.4848], ["Pt", "4e", 0.5, 0.118, 0.462], ["Pt", "4e", 0.5, 0.2487, 0.7306], ["Sb", "2b", 0.5, 0, 0.7097]], "relaxed_in": "r²SCAN", "before_relaxation": {"source": "a calculated one from the Open Quantum Materials Database", "space_group": "Amm2", "cell": {"a": 4.346, "b": 17.992, "c": 5.589}, "sites": [["La", "4d", 0, 0.128, 0], ["Pt", "2a", 0, 0, 0.452], ["Pt", "2b", 0.5, 0, 0.1527], ["Pt", "4d", 0, 0.2041, 0.4839], ["Pt", "4e", 0.5, 0.1179, 0.4638], ["Pt", "4e", 0.5, 0.2488, 0.7293], ["Sb", "2b", 0.5, 0, 0.7155]]}}, "notes_on_the_results": {"notes": ["The relaxed crystal is itself among the listed phases, one from OQMD.", "No lower state came from starting with parallel spins."]}, "run_times": {"relaxation_and_ground_state": ["The learned potential PET-MAD, first guess at the structure, which DFT may not use (11 atoms): 14 s on 4 vCPUs (AMD EPYC).", "Our DFT code, r²SCAN single point, 5 runs (11 atoms): from 22 s (168 k-points, light settings) to 50 s (384 k-points) on 4 vCPUs (AMD EPYC), summing to 2.9 min.", "Our DFT code, r²SCAN relaxation, 2 runs (11 atoms): 16 s (160 k-points, 5 steps) and 24 s (384 k-points, 4 steps) on 16 vCPUs (AMD EPYC).", "Our DFT code, r²SCAN single point with band energies (11 atoms, 240 k-points, bands at 182 k-points): 24 s on 16 vCPUs (AMD EPYC).", "Our DFT code, r²SCAN single point with density of states (11 atoms, 105 k-points, 840-point k-mesh for the density of states): 18 s on 16 vCPUs (AMD EPYC).", "Our DFT code, r²SCAN+SOC single point with density of states (11 atoms, 105 k-points, 840-point k-mesh for the density of states): 63 s on 16 vCPUs (AMD EPYC).", "Together these used 51 vCPU-minutes."]}}